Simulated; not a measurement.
{"formula": "Sc3InN", "space_group": "Pm-3m", "property": "pair of antisites", "of": {"defect": "In and Sc on each other's sites", "charge": 0}, "method": {"name": "r²SCAN supercell, relaxed in a fixed cell", "program": "dft", "known_error": "It wasn't checked against measurement; in seven tests a larger cell changed it by up to 0.34 eV, and may change it by more where the two atoms aren't neighbours or leave their sites."}, "notes": ["Two nearby atoms of unlike elements, from among In and Sc, were exchanged in a supercell of 50 atoms that repeats every 10.0 Å, and all atoms were relaxed in the fixed cell."], "values": {"energy_to_exchange_two_nearby_atoms_eV": 5.57}, "structure": {"cell": {"a": 4.455}, "sites": [["Sc", "3c", 0, 0.5, 0.5], ["In", "1a", 0, 0, 0], ["N", "1b", 0.5, 0.5, 0.5]], "relaxed_in": "r²SCAN", "starting_structure": "a measured one from the Crystallography Open Database"}, "ground_state": {"method": "r²SCAN", "program": "dft", "energy_above_hull_meV_per_atom": 0, "magnetic_order": "none"}, "notes_on_the_results": {"notes": ["The pair is In–Sc (3.15 Å), whose exchange takes 5.57 eV.", "The mean distance to the atoms that were nearest to each site goes from 3.15 to 3.13 Å with Sc on In's site and from 2.23 to 2.42 Å with In on Sc's site.", "The exchanged atoms' moments: Sc +0.6 μB, against +0.0 on its own site. Each is counted in a sphere whose size follows the atom's shortest bond, so part of a change can come from that. It has a moment of 2.70 μB.", "A learned potential (PET-OMat) gave DFT its first guess, and found no other low minimum by pushing the atoms around this pair, leaving aside any in which it goes back."]}, "run_times": {"this_property": ["The learned potential PET-OMat, relaxations of a supercell with an antisite pair (50 atoms, 1 defect position): 22 s on 16 vCPUs (AMD EPYC).", "r²SCAN relaxation in a fixed cell, 4 runs (50 atoms, 3×3×3 k-mesh): from 4.7 min (5 steps) to 18 min (spin-polarised, 2 steps) on 16 vCPUs, summing to 40 min.", "r²SCAN single point (50 atoms, 3×3×3 k-mesh, spin-polarised): 2.9 min on 16 vCPUs (AMD EPYC).", "r²SCAN single point, 2 runs (5 atoms): 8 s (270 k-points) and 40 s (1,800 k-points) on 4 vCPUs (AMD EPYC).", "r²SCAN single point (50 atoms, 180 k-points, spin-polarised): 16 min on 32 vCPUs (AMD EPYC).", "r²SCAN single point, with its SCF unconverged (50 atoms, 180 k-points, spin-polarised): 1.8 h on 32 vCPUs (AMD EPYC).", "r²SCAN single point, out of memory (50 atoms, 180 k-points, spin-polarised): 4 s on 32 vCPUs (Intel Xeon).", "Together these used 79 vCPU-hours.", "Its runs, timed or not, include those on the perfect crystal."]}}